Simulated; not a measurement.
{"formula": "Na2MnGeO4", "space_group": "Pc", "property": "electric field gradients and quadrupole couplings", "method": {"name": "r²SCAN+U (U = 1.7 eV on Mn)", "program": "dft", "known_error": "In our tests on 74 crystals, none a known magnet or with a U, 83 quadrupole couplings lay typically 10% from the measured ones, but small ones can be far off, and in four salts with nearly degenerate d orbitals Fe's Mössbauer splittings were mostly 1.6 to 3 times too large."}, "notes": ["The gradients are for atoms at rest. Vzz is the tensor's principal value of largest size. A coupling is the size of eQVzz/h, for the isotope's tabulated quadrupole moment Q (Stone, IAEA, INDC(NDS)-0833, 2021). A site's number counts its element's sites in the structure's order.", "The gradients are those of the magnetic state, whose order, uneven filling of the orbitals or slight distortion can give a site a gradient or an asymmetry that the structure's symmetry forbids. Where it makes a site's atoms differ, the largest is given. An NQR line leaves out the hyperfine field of that order, which would split it.", "The remaining notes are on the crystal's structure and ground state.", "In our tests on oxides of divalent Mn or Ni, the gap in r²SCAN with a U was mostly too narrow, by up to 1.8 eV.", "r²SCAN+U can choose the wrong magnetic order, or give one to a crystal that really has none."], "caution": "Some of these results are doubtful; see the notes after them.", "structure": {"cell": {"a": 5.41, "b": 5.768, "c": 8.92, "beta": 127.16}, "sites": [["Na", "2a", 0, 0.1676, 0], ["Na", "2a", 0.2529, 0.3226, 0.7555], ["Mn", "2a", 0.7383, 0.32, 0.2478], ["Ge", "2a", 0.4872, 0.1813, 0.5021], ["O", "2a", 0.1435, 0.1995, 0.4823], ["O", "2a", 0.4131, 0.3004, 0.2967], ["O", "2a", 0.5941, 0.1125, 0.0217], ["O", "2a", 0.7799, 0.336, 0.7054]], "relaxed_in": "r²SCAN+U (U = 1.7 eV on Mn)", "starting_structure": "a calculated one from the Open Quantum Materials Database"}, "values": {"sites": {"Na1": {"Vzz_1e21_V_per_m2": -0.74, "asymmetry": 0.9, "Vzz_axis": "at 90° to its shortest bond (to O)", "isotope": "23Na", "quadrupole_coupling_size_MHz": 1.86, "highest_NQR_line_MHz": 1.05}, "Na2": {"Vzz_1e21_V_per_m2": -0.44, "asymmetry": 0.53, "Vzz_axis": "at 35° to its shortest bond (to O)", "isotope": "23Na", "quadrupole_coupling_size_MHz": 1.1, "highest_NQR_line_MHz": 0.575}, "Mn": {"Vzz_1e21_V_per_m2": 1.01, "asymmetry": 0.98, "isotope": "55Mn", "quadrupole_coupling_size_MHz": 8.03, "highest_NQR_line_MHz": 2.13}, "Ge": {"Vzz_1e21_V_per_m2": 0.33, "asymmetry": 0.82, "isotope": "73Ge", "quadrupole_coupling_size_MHz": 1.56, "highest_NQR_line_MHz": 0.245}, "O1": {"Vzz_1e21_V_per_m2": 8.48, "asymmetry": 0.26, "isotope": "17O", "quadrupole_coupling_size_MHz": 5.25, "highest_NQR_line_MHz": 1.55}, "O2": {"Vzz_1e21_V_per_m2": 8.62, "asymmetry": 0.31, "isotope": "17O", "quadrupole_coupling_size_MHz": 5.34, "highest_NQR_line_MHz": 1.57}, "O3": {"Vzz_1e21_V_per_m2": 8.73, "asymmetry": 0.21, "isotope": "17O", "quadrupole_coupling_size_MHz": 5.4, "highest_NQR_line_MHz": 1.61}, "O4": {"Vzz_1e21_V_per_m2": 8.6, "asymmetry": 0.26, "isotope": "17O", "quadrupole_coupling_size_MHz": 5.32, "highest_NQR_line_MHz": 1.58}}}, "ground_state": {"method": "r²SCAN+U", "program": "dft", "energy_above_hull_meV_per_atom": 0, "magnetic_order": "antiferromagnetic"}, "notes_on_the_results": {"notes": ["Where the asymmetry is near 1, Vzz's sign and axis say little."]}, "run_times": {"this_property": ["r²SCAN+U single point with electric field gradients (32 atoms, 96 k-points, spin-polarised): 83 s on 16 vCPUs (AMD EPYC)."]}}